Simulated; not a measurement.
{"formula": "Y3Ni4Si4", "space_group": "Immm", "property": "orbital make-up of the electronic states", "method": {"name": "r²SCAN, with Löwdin's projections of the states", "program": "our DFT code", "known_error": "In our tests on 61 crystals, our DFT code and VASP agreed within 0.05 eV on a centre and 1 point on a share nine times in ten, but another choice of orbitals often changes a share by 10 to 60% of itself, and typically moves a centre by 0.1 eV, or by 0.3 for an early metal's d and 0.7 for a metal's p."}, "notes": ["Our DFT code projects the states on free atoms' orbitals, made orthogonal by Löwdin's method, and our own script averages over energy, so counts and shares are approximate.", "A shell's centre is the mean energy of the middle 80% of its filled states, over all its element's atoms, and its marks are the means around their 10% and 90% points. Its count includes its share of the bonds, so a formally empty shell has one too.", "Energies are from the Fermi level, and states are counted down to −12 eV, or −17 for Y 4d and Si 3p. A shell may have gaps between its marks, so its centre is a mean and needn't be a level. Weight in a distant band can pull a mark far out, and the centre too.", "Densities of states are of both spins, and are converged to about 5%, except beside narrow peaks and in dips. Those at the Fermi level are averaged over about 0.1 eV, so beside a steep edge they take in its tail.", "The rest of the states lies in shells that aren't named, such as most elements' outer s, or in no orbital, as between the atoms. Most metals' empty p shells aren't projected on, so their neighbours' counts and shares take in part of that weight.", "The d shell of Y is wide enough to take in part of the neighbours' states, so its weight in the filled states and at the Fermi level can be too high."], "structure": {"cell": {"a": 3.973, "b": 3.99, "c": 22.926}, "sites": [["Y", "2a", 0, 0, 0], ["Y", "4j", 0.5, 0, 0.3512], ["Ni", "4i", 0, 0, 0.2492], ["Ni", "4j", 0.5, 0, 0.0987], ["Si", "4i", 0, 0, 0.4478], ["Si", "4j", 0.5, 0, 0.1983]], "relaxed_in": "r²SCAN", "starting_structure": "a calculated one from the Alexandria database"}, "values": {"filled_shells": {"Y 4d": {"electrons_per_atom": 2.1, "centre_eV": -2.61, "lower_mark_eV": -7.4, "upper_mark_eV": -0.3}, "Ni 3d": {"electrons_per_atom": 8.9, "centre_eV": -2.16, "lower_mark_eV": -3.6, "upper_mark_eV": -0.9}, "Si 3p": {"electrons_per_atom": 3.1, "centre_eV": -3.16, "lower_mark_eV": -5.5, "upper_mark_eV": -0.6}}, "states_at_the_fermi_level_per_eV_per_atom": 0.61, "mean_states_per_eV_per_atom_in_ranges_from_the_fermi_level": {"−1.5 to 0 eV": 0.76, "−0.3 to 0 eV": 0.69, "0 to 0.3 eV": 0.57, "0 to 1.5 eV": 0.44}, "shares_at_the_fermi_level_percent": {"Ni 3d": 36, "Y 4d": 31, "Si 3p": 25, "the rest": 9}, "states_at_the_fermi_level_per_eV_per_atom_of_its_element": {"Y 4d": 0.69, "Ni 3d": 0.59, "Si 3p": 0.41}}, "ground_state": {"method": "r²SCAN", "program": "our DFT code", "energy_above_hull_meV_per_atom": 0, "magnetic_order": "none"}, "notes_on_the_results": {"notes": ["Within 1.5 eV of the Fermi level the density of states, per eV and atom and averaged over about 0.1 eV, is highest (1.06) at the lower end of that range. Within 1.5 eV of the Fermi level it is lowest (0.30) at +1.45 eV."]}, "run_times": {"this_property": ["Our DFT code, r²SCAN single point with density of states (11 atoms, 9×9×9 k-mesh, 17×17×17 k-mesh for the density of states): 54 s on 16 vCPUs (AMD EPYC)."]}}